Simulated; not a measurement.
{"formula": "Bi4(P2S6)3", "space_group": "P2_1/c", "property": "effective masses", "method": {"name": "r²SCAN+rVV10 without spin–orbit coupling or phonons, as the bare bands' conductivity masses, averaged over each edge's carriers at 300 K", "program": "The DFT code and BoltzTraP2 26.3.1", "known_error": "Without spin–orbit coupling, masses in compounds of Tl, Pb, Bi, Po or At can be far off, and in our tests on two lead chalcogenides were about four times the measured ones or more."}, "notes": ["The layers lie in the ab plane.", "A carrier's mass is the harmonic mean over directions.", "The distance to the next band is the least at one k-point, among the states within 0.1 eV of the edge.", "Spin–orbit coupling on its heavy atoms can change the masses markedly.", "The remaining notes are on the crystal's structure and ground state.", "Without spin–orbit coupling, the gap in r²SCAN+rVV10 of a compound of Pb, Bi or Po can be far wider than the real one, as it is in PbTe and Bi₂Te₃.", "With spin–orbit coupling a gap in r²SCAN+rVV10 is usually too narrow, so it needn't be nearer the real one than the gap without."], "caution": "The crystal's structure or ground state is in some doubt; see the notes after the results.", "structure": {"cell": {"a": 9.164, "b": 7.197, "c": 21.93, "beta": 112.74}, "sites": [["Bi", "4e", 0.0757, 0.0786, 0.3349], ["Bi", "4e", 0.3899, 0.1952, 0.6488], ["P", "4e", 0.0735, 0.0554, 0.1436], ["P", "4e", 0.2496, 0.671, 0.6866], ["P", "4e", 0.4229, 0.5639, 0.9521], ["S", "4e", 0.1205, 0.1465, 0.0655], ["S", "4e", 0.1422, 0.0585, 0.8792], ["S", "4e", 0.1456, 0.2506, 0.7172], ["S", "4e", 0.1667, 0.6331, 0.1136], ["S", "4e", 0.2055, 0.5869, 0.9554], ["S", "4e", 0.225, 0.7388, 0.2694], ["S", "4e", 0.424, 0.1171, 0.3813], ["S", "4e", 0.4644, 0.5605, 0.7017], ["S", "4e", 0.4739, 0.1889, 0.0514]], "relaxed_in": "r²SCAN+rVV10", "starting_structure": "a guess, made by putting other elements into another crystal's structure, and relaxing or resizing it with learned potentials"}, "values": {"electron_mass_mₑ": 0.77, "electron_masses_by_direction_mₑ": {"along b": 0.47, "at 4° from a": 0.63, "at 4° from the normal to the ab plane": 5.6}, "electron_mass_within_layers_mₑ": 0.54, "electron_density_of_states_mass_mₑ": 1.0, "effective_density_of_conduction_states_at_300_K_per_cm3": 2.5e+19, "conduction_bottom_at": "Γ", "distance_to_the_next_conduction_band_eV": 0.0, "hole_mass_mₑ": 1.4, "hole_masses_by_direction_mₑ": {"at 10° from the normal to the bc plane": 1.0, "at 10° from c": 1.6, "along b": 1.7}, "hole_mass_within_layers_mₑ": 1.4, "hole_density_of_states_mass_mₑ": 1.7, "effective_density_of_valence_states_at_300_K_per_cm3": 5.4e+19, "valence_top_at": "Γ", "distance_to_the_next_valence_band_eV": 0.0}, "ground_state": {"method": "r²SCAN+rVV10", "program": "dft", "energy_above_hull_meV_per_atom": 0, "magnetic_order": "none"}, "notes_on_the_results": {"notes": ["The remaining notes are on the crystal's structure and ground state.", "The ground state's band edges weren't searched for again with spin–orbit coupling, so its gap with that may be too wide."]}, "run_times": {"this_property": ["r²SCAN+rVV10 single point with band energies, 6 runs (56 atoms, 8 k-points): from 16 s (bands at 15 k-points) to 2.9 min (bands at 320 k-points) on 16 vCPUs (AMD EPYC), summing to 9.4 min.", "BoltzTraP2, band interpolation and Boltzmann transport (56 atoms, 16 bands, 433 irreducible k-points): 8 s on 4 vCPUs (AMD EPYC).", "Together these used 2.5 vCPU-hours."]}}